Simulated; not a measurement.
{"formula": "SeS2", "space_group": "P1", "property": "surface energy and band edges", "of": {"face": "(0 1 0)", "terminations": ["Se, with S at 1.74 Å beneath it as cut", "S, with S at 1.54 Å and Se at 3.27 Å beneath it as cut"]}, "method": {"name": "r²SCAN+rVV10 on a slab", "program": "dft"}, "notes": ["The cut breaks no bond between nearest neighbours.", "The slab's two sides differ, so its energy and stress are their means, and any pair of numbers is in the order of the terminations.", "The slab is bare and stoichiometric. A learned potential (PET-OMat) chose its cut.", "The remaining notes are on the crystal's structure and ground state.", "The gap in r²SCAN+rVV10 is typically 20 to 30% too narrow, by our tests."], "caution": "Some of these results are doubtful; see the notes after them.", "structure": {"cell": {"a": 4.532, "b": 6.285, "c": 6.257, "alpha": 78.89, "beta": 88.56, "gamma": 69.65}, "sites": [["Se", "1a", 0, 0, 0], ["Se", "1a", 0.0176, 0.0066, 0.3744], ["S", "1a", 0.1636, 0.3077, 0.3815], ["S", "1a", 0.5703, 0.2996, 0.8747], ["S", "1a", 0.7155, 0.5695, 0.7451], ["S", "1a", 0.752, 0.5701, 0.4123]], "relaxed_in": "r²SCAN+rVV10", "starting_structure": "a calculated one from the Alexandria database", "slab": {"atoms": 24, "thickness_A": 23.1, "surface_cell": {"a": 4.53, "b": 6.26, "gamma": 91.4}}}, "values": {"mean_surface_energy_J_per_m2": null, "ionisation_energy_eV": null, "electron_affinity_eV": null}, "ground_state": {"method": "r²SCAN+rVV10", "program": "dft", "energy_above_hull_meV_per_atom": 45, "magnetic_order": "none"}, "notes_on_the_results": {"notes": ["As cut, the slab has an electric field inside, from a polar cut or from charge that passes between its sides, and it wasn't relaxed. Another termination of this face needn't have one. Such a field tilts a slab's levels, and makes its energy depend on its thickness. So its figures are unreliable, and none is given as a value."], "on_the_method": {"known_error": "None applies, since it gives no value."}}, "run_times": {"this_property": ["The learned potential PET-OMat, first guess at the structure, which DFT may not use (6 atoms): 9 s on 4 vCPUs (Intel Xeon).", "The learned potential PET-OMat, screening and relaxations of candidate slabs, 4 runs (at most 128 atoms): from 53 s (1 face) to 5.6 min (13 faces) on 16 vCPUs, summing to 8.4 min.", "r²SCAN+rVV10 single point, 11 runs: from 9 s (12 atoms, 63 k-points) to 4.6 min (84 atoms, 36 k-points, cell with vacuum) on 16 vCPUs (AMD EPYC), summing to 11 min.", "r²SCAN+rVV10 single point, 4 runs: from 10 s (24 atoms, 4 k-points, cell with vacuum) to 14 s (6 atoms, 96 k-points) on 4 vCPUs (AMD EPYC), summing to 49 s.", "r²SCAN+rVV10 relaxation in a fixed cell, 4 runs (cell with vacuum): from 41 s (24 atoms, 9 k-points, 10 steps) to 2.8 min (84 atoms, 4 k-points, 12 steps) on 16 vCPUs (AMD EPYC), summing to 7.7 min.", "r²SCAN+rVV10 single point with band energies, 2 runs (cell with vacuum): 49 s (36 atoms, 16 k-points, bands at 20 k-points) and 2.3 min (84 atoms, 9 k-points, bands at 14 k-points) on 16 vCPUs (AMD EPYC).", "r²SCAN+rVV10 single point with band energies, 2 runs (6 atoms, bands at 1 k-point): 10 s (60 k-points) and 10 s (48 k-points) on 4 vCPUs (AMD EPYC).", "HSE06 single point with band energies (6 atoms, 60 k-points, bands at 6 k-points): 29 s on 16 vCPUs (AMD EPYC).", "HSE06 single point (24 atoms, 4 k-points, cell with vacuum): 86 s on 16 vCPUs (AMD EPYC).", "Together these used 8.7 vCPU-hours.", "These runs were for 4 cuts of its faces together."]}}